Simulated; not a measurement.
{"step": "AlCl3* → AlCl2* + Cl*", "covered_by": "CH3CH(CH3)O*, 5 in the cell, or 3.7 a nm²", "face": "γ-TiAl(110)", "about": "Part of a network of reactions for the thermal atomic layer deposition of TiAl on itself. The slab was cut from the crystal at rev-vdW-DF2's lattice (a = 2.808, c = 4.064 Å), and is 8.4 Å thick, with its lowest 57% of atoms held and Al outermost. Its indices are those of the usual four-atom cell, whose a is √2 times that one. In rev-vdW-DF2 it had the lowest surface energy, by only 1 to 3%, of 8 endings of 5 low-index faces that aren't polar, each in its smallest cell, at chemical potentials midway between those of the film's equilibria with its two neighbouring solids. In rev-vdW-DF2's tests of this slab with Cl, CO and an adatom, a finer k-mesh than the energies' moved an energy of adsorption by up to 0.02 eV (1.3%), a wider cell (where the site was the same) by 0.02 eV (1.4%), and more held layers by 0.09 eV (6.0%), where the percentages are of those energies' mean size. The film is taken to be this form of the crystal, though it may grow in another, or be amorphous. The clean slab has no moment in rev-vdW-DF2, but r²SCAN+rVV10 has a magnetic state that is 5 meV an atom lower, which isn't used.", "method": "Plane-wave PAW DFT in our DFT code. rev-vdW-DF2 made the structures and vibrations, from starts that learned potentials proposed, and r²SCAN+rVV10, optB88-vdW and RPBE are single points on those structures. optB88-vdW is close kin to rev-vdW-DF2, so their agreement shows little. RPBE has no dispersion, so it binds large fragments too weakly, to the slab and to each other. A star marks what is adsorbed. Energies are electronic, with no zero-point energy unless they say so. PET-MAD ran with D3 dispersion. The slab is Al48Ti36, with its lowest 48 atoms held, in a cell of 1.37 nm² by 27.5 Å, with a dipole correction. Its k-mesh is 2×2 shifted for structures and 3×3 for energies, which are extrapolated from a Gaussian smearing of 0.2 eV. Each energy had a search for lower electronic states. rev-vdW-DF2's also tested for a magnet, and the other methods have spin only where it found one. In a bond or a structure the slab's atoms are marked (s) and the layer's (l), and z is from the slab's highest atom under the layer alone. Atoms count as bonded within 1.22 times the sum of their covalent radii plus 0.1 Å, and hollows of different stacking aren't told apart. Wavenumbers are with the slab held still, so by the reduced mass the stretch of a bond to one of its atoms is too low, by up to about half where that atom is much the lighter. The layer is held still too, so the stretch of a heavy atom's bond to one of its light atoms can be several times too low. The layer's copies are spectators, and whatever the equation names is added to them. Every structure has that same count, which stay whole on the slab but are arranged anew, and its energy is taken against the layer alone, as its own search arranged it, which needn't be the lowest way. What is added can squeeze the spectators into the rest of a small cell, which can cost more than on a wide face at this coverage. Only a metal atom that is added, bare or in a complex, may bond to spectators, and not if one of its ligands is their like. Any other bond to one counts as another species, and so as another step. Whether such a layer would form, or last at a process's temperature, isn't tested here. Each reactant and product is at its lowest found, in a cell of its own with the whole layer. But AlCl3* was sought by landing the free molecule, so a lower form may lie behind a barrier. A path may pass through such a form, and the values still count from the given one.", "the_layer_alone_in_rev-vdW-DF2": {"copies_by_their_bonds": {"O to 2 Al": 5}}, "search": "The learned potential PET-MAD began 18 scans and 40 guesses with the bonds half made, tried tops in 64 further arrangements of the spectators, and refined the lowest. DFT tried 2 of its lowest paths, and a lower one may exist. Moves between sites, of the spectators too, are taken to be faster than the step.", "known_errors": ["Against 15 barriers of small molecules on Ru, Rh, Ir and NiAl, derived from measurements (three are those of functionals that match molecular beams, one of them RPBE), the mean absolute error was 0.41 eV (46% of the mean size) in rev-vdW-DF2, 0.50 (55%) in r²SCAN+rVV10, 0.35 (39%) in optB88-vdW and 0.16 (18%) in RPBE. On average rev-vdW-DF2 put the 7 from the gas 0.56 eV (77%) too low, the 5 splittings on the surface 0.29 eV (31%) too low and the 3 recombinations 0.28 eV (22%) too high. In rev-vdW-DF2, 29 differences between them of over 0.2 eV (0.87 on average) were 58% off, and 86% had the right sign. So rev-vdW-DF2 missed our pass mark (0.2 eV and 25%, with differences under 50% off and 85% right in sign). RPBE met it. Trends between faces are barely tested. No measured case had a halogen, a precursor or a large ligand, or was on Mo or a silicide.", "In all 26 whole reactions that were checked against tabulated enthalpies (of metal halides, carbonyls and RuO₄), all four methods put the way from the gaseous precursor to the film too far uphill, by a mean 1.6 to 1.9 eV a molecule (47% to 57% of the mean size). Their spread doesn't show this error, and how it's shared among the steps is unknown.", "That check is of clean faces. Among spectators only two values were checked, water's binding among O on Ru and CO's barrier to burning among O on Rh (with 0.44 of a layer, against the measured 0.5), and the mean absolute error was 0.18 eV (20% of the mean size) in rev-vdW-DF2, 0.33 (37%) in r²SCAN+rVV10, 0.18 (21%) in optB88-vdW and 0.27 (30%) in RPBE. These are too few for a pass.", "A lower arrangement may exist. A fragment that is no step's reactant has seldom had such a start.", "Of 161 random states and tops on covered faces, a search twice as long from another seed found one lower by over 0.1 eV for 29 (18%), by 1.12 eV at most, and only a higher one for 25. It found one for 1 of the 2 that had none.", "In 14 random cases with no spin in the narrower cells, VASP's r²SCAN+rVV10 gave the saddles' heights over their two ends within 0.008 eV of this program's on average (1.0% of their mean size), and 0.04 eV at worst."], "outcome": "On the lowest proposed path DFT found no saddle, and its start relaxed straight to the products. The top is no stationary point: DFT relaxed it with its reacting coordinates held where PET-MAD's path was highest, and with springs on any other bond within the adsorbate that was about to part. Its distances from the slab were held too, as a first relaxation slid away from that point or was otherwise unsound.", "top_above_the_reactants_eV": {"covered": {"rev-vdW-DF2": 0.05, "r²SCAN+rVV10": 0.08, "optB88-vdW": 0.06, "RPBE": 0.36, "range": "0.31 eV, 225% of their mean size (0.03 eV without RPBE)"}, "clean": {"rev-vdW-DF2": 0.22, "r²SCAN+rVV10": 0.28, "optB88-vdW": 0.23, "RPBE": 0.25}}, "top_above_the_free_molecule_eV": {"covered": {"rev-vdW-DF2": -1.62, "r²SCAN+rVV10": -1.82, "optB88-vdW": -1.69, "RPBE": 0.67, "range": "2.49 eV, 172% of their mean size (0.20 eV without RPBE)", "signs": "differ, but only by RPBE's"}, "clean": {"rev-vdW-DF2": -1.78, "r²SCAN+rVV10": -1.85, "optB88-vdW": -1.76, "RPBE": -0.97}}, "rates": {"about": "By transition-state theory, at kT/h over the highest in free energy of the top and the two sides, with no tunnelling, diffusion or count of equivalent paths. Where two fragments meet, a constant is per site, and is to be multiplied by both coverages. The adsorbate's atoms vibrate harmonically on a rigid slab, with imaginary modes and those under 50 cm⁻¹ raised to that, which understates the entropy of what is loosely bound. They leave out the layer's own vibrations and the entropy of its arrangements. The products apart have no energy here, so no rise to them is counted.", "°C": [200, 300, 400], "forward": {"rev-vdW-DF2_zero_point_change_to_the_top_eV": 0.0, "rev-vdW-DF2_prefactor_over_the_top_at_300_°C_per_s": "2.5e+12", "log10_rate_constant_per_s": {"rev-vdW-DF2": [11.9, 12.0, 12.1], "r²SCAN+rVV10": [11.6, 11.8, 11.9], "optB88-vdW": [11.8, 11.9, 12.0], "RPBE": [8.6, 9.3, 9.7], "range": [3.3, 2.7, 2.4], "range_without_RPBE": [0.3, 0.2, 0.2]}}, "from_the_gas": {"about": "Of an ideal gas that is trapped at every collision, and then either leaves or takes this step, on 15 sites a nm². It assumes a free way to where the path begins, which may be a ready hole in the layer, so the real chance may be orders of magnitude lower.", "collisions_per_site_and_s_at_10_Pa": [7000.0, 6400.0, 5900.0], "log10_chance_per_collision_if_the_way_in_is_free": {"rev-vdW-DF2": [0.0, 0.0, 0.0], "r²SCAN+rVV10": [0.0, 0.0, 0.0], "optB88-vdW": [0.0, 0.0, 0.0], "RPBE": [-13.0, -11.6, -10.5], "range": [13.0, 11.6, 10.5], "range_without_RPBE": [0.0, 0.0, 0.0]}}}, "in_rev-vdW-DF2": {"apart": {"AlCl3*": "Al to 4 Al and 1 Ti; Cl to 1 Al (×3); Al to a spectator's O"}, "along_the_path": {"top": {"eV_against_the_top_on_the_structures_mesh": 0.0, "parting_Al1–Cl4_Å": 2.76, "bonded": "Al to 4 Al and 1 Ti; Cl to 1 Al (×3); Al to a spectator's O"}, "after": {"eV_against_the_top_on_the_structures_mesh": -0.14, "parting_Al1–Cl4_Å": 3.57, "bonded": "Al to 4 Al and 1 Ti; Cl to 1 Al; Cl to 2 Al; Al to a spectator's O"}}, "at_the_top": {"bonds_to_the_slab_Å": {"Al1–Al(s)": [2.73, 2.83, 2.91, 3.05], "Al1–Ti(s)": [2.76], "Cl2–Al(s)": [2.48], "Cl3–Al(s)": [2.73], "Cl4–Al(s)": [2.29]}, "own_bonds_Å": {"Al1–Cl2": 2.38, "Al1–Cl3": 2.27, "Al1–Cl4": 2.76}, "bader_charge_e": -1.14, "bader_charges_e": {"Al1": 1.4, "Cl2": -0.85, "Cl3": -0.83, "Cl4": -0.84}, "work_function_eV": {"the_layer_alone": 2.9, "with_it": 3.48}, "wavenumbers_cm-1": "54 78 101 132 160 172 184 213 233 282 320 380", "to_the_nearest_spectators_Å": ["Al1–O(l) 1.89", "Cl3–H(l) 2.40", "Cl4–H(l) 2.76"], "structure_Å": "Al1 0.00 0.00 1.45; Cl2 1.40 -1.62 2.49; Cl3 -1.48 1.23 2.66; Cl4 -1.84 -1.89 2.28; Ti(s) -0.14 -0.14 -1.30; Al(s) 1.81 -1.66 0.04; Al(s) -2.21 -1.57 0.05; Al(s) 1.99 1.28 0.08; Al(s) -2.18 1.30 0.02; O(l) 1.41 1.19 1.85; H(l) -2.24 3.46 3.06; H(l) -2.79 -4.18 3.50"}}, "notes": ["In RPBE the reactant lies above the free molecule at this structure, so barriers and rates from that state mean little there."], "doubts": ["The barrier to getting through the layer from the gas has no estimate here, and may be what limits this step.", "Some of these results are doubtful; see the notes after them."], "notes_on_the_results": {"doubts": ["In rev-vdW-DF2 2 of 7 starts of AlCl3* didn't stay as they were. The lowest of those became AlCl2* + Cl*, 0.19 eV below the given state, which may be short-lived.", "Another path has a saddle in rev-vdW-DF2, at +0.17 eV from this top."]}, "run_times": ["a search for a fragment's layers with the learned potential PET-MAD (216 atoms): 9,014 s on 16 vCPUs (AMD EPYC).", "anneals by molecular dynamics, and relaxations with a learned potential, and not DFT (139 atoms): 135 s on one shared H100.", "relaxations with a learned potential, and not DFT (139 atoms): 2 s on one shared H100.", "rev-vdW-DF2 relaxation of a slab in our DFT code, 5 runs (139 atoms): 194 to 315 s each on 16 vCPUs (AMD EPYC).", "rev-vdW-DF2 single point on a slab in our DFT code, with a search for lower electronic states, 3 runs (139 to 143 atoms): 36 to 886 s each on 16 vCPUs (AMD EPYC, Intel Xeon).", "a search for a fragment's poses with the learned potential PET-MAD (88 atoms): 583 s on 16 vCPUs (AMD EPYC).", "a search for a step's saddles with the learned potential PET-MAD, 2 runs (88 to 143 atoms): 718 to 1,767 s each on 16 vCPUs (Intel Xeon).", "a search for a fragment's poses among spectators with the learned potential PET-MAD (143 atoms): 1,456 s on 16 vCPUs (AMD EPYC).", "rev-vdW-DF2 search for a saddle and its ends in our DFT code, with the learned potential PET-MAD choosing the steps, 2 runs (143 atoms): 807 to 1,996 s each on 16 vCPUs (AMD EPYC, Intel Xeon).", "r²SCAN+rVV10 single point on a slab in our DFT code, with a search for lower electronic states, 2 runs (139 to 143 atoms): 290 s each on 16 vCPUs (AMD EPYC, Intel Xeon).", "optB88-vdW single point on a slab in our DFT code, with a search for lower electronic states, 2 runs (139 to 143 atoms): 89 to 104 s each on 16 vCPUs (AMD EPYC, Intel Xeon).", "RPBE single point on a slab in our DFT code, with a search for lower electronic states, 2 runs (139 to 143 atoms): 66 to 77 s each on 16 vCPUs (AMD EPYC, Intel Xeon).", "rev-vdW-DF2 relaxation of a held top in our DFT code, with the learned potential PET-MAD choosing the steps (143 atoms): 147 s on 16 vCPUs (AMD EPYC).", "rev-vdW-DF2 force constants of an adsorbate by finite differences in our DFT code (143 atoms): 905 s on 16 vCPUs (Intel Xeon)."]}